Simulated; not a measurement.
{"formula": "RbMnZnH6", "space_group": "P-6m2", "property": "relaxed structure and formation energy", "method": {"name": "r²SCAN", "program": "dft", "known_error": "On compounds other than oxides and halides in our tests, it missed measured formation enthalpies by 0.06 eV per atom and volumes by 1.6% on average. Its competing phases and elements may have used any of our builds. Put on one zero, their energies agreed within 0.13 meV per atom in nine of ten, but about one magnetic run in fifty ended in another state."}, "notes": ["A learned potential took the relaxation's first steps, and DFT finished it. No distortion of lower symmetry was looked for, except any that an order of spins or orbitals brings, so the crystal may be unstable against one.", "The hull is built from a list of measured and predicted phases of these elements, in the same method. Most of those were relaxed by a learned potential and then loosely by DFT, which in a few left the potential's cell as it was.", "In our tests the cohesive energies of 22 transition metals missed by 0.4 eV per atom on average, and a compound carries its elements' errors in proportion.", "The formation energy leaves out zero-point energy, which matters with so much hydrogen.", "Our list of phases has no other structure of this formula, so none was compared.", "Its gap is called direct or indirect in the zone of the magnetic cell, which is twice as large as the crystal's primitive cell and folds its bands.", "r²SCAN can choose the wrong magnetic order, or give one to a crystal that really has none."], "caution": "Some of these results are doubtful; see the notes after them.", "values": {"formation_energy_eV_per_atom": -0.089, "energy_above_hull_meV_per_atom": 57, "cohesive_energy_eV_per_atom": 2.25, "band_gap_eV": 0.48, "gap_is_direct": true, "least_direct_gap_eV": 0.48, "density_g_per_cm3": 3.38, "volume_Å3_per_atom": 11.57, "magnetic_order": "antiferromagnetic", "kind_of_order_is_decided_in_this_method": true, "net_moment_μB_per_formula_unit": 0.0, "dimensions_of_bonding": 3, "is_polar": false, "nearest_neighbours_Å": {"Mn–H": 1.62, "Zn–H": 1.84, "Rb–H": 2.89}, "neighbours": {"Rb": "12 H at 2.89 Å", "Mn": "6 H at 1.62 Å and 3 Zn at 2.65 Å [MnH₆ trigonal prism]", "Zn": "6 H at 1.84 Å and 3 Mn at 2.65 Å [ZnH₆ trigonal prism]", "H": "1 Mn at 1.62 Å, 1 Zn at 1.84 Å and 2 Rb at 2.89 Å"}, "shortest_distances_of_other_pairs_Å": {"Rb–Mn": 3.9, "Rb–Zn": 3.9}, "lowest_mixture_of_other_formulas": [{"formula": "Rb2ZnH4", "space_group": "Pnma", "share_of_atoms": 0.389, "formation_energy_eV_per_atom": -0.325, "structure_is_from": "the Materials Project"}, {"formula": "H2", "share_of_atoms": 0.333}, {"formula": "MnH2", "space_group": "Fm-3m", "share_of_atoms": 0.167, "formation_energy_eV_per_atom": -0.042, "structure_is_by_analogy": true}, {"formula": "MnZn", "space_group": "Pm-3m", "share_of_atoms": 0.111, "formation_energy_eV_per_atom": -0.111, "structure_is_from": "the Materials Project"}], "energy_above_that_mixture_meV_per_atom": 57}, "structure": {"cell": {"a": 4.587, "c": 5.713}, "sites": [["Rb", "1a", 0, 0, 0], ["Mn", "1d", "1/3", "2/3", 0.5], ["Zn", "1f", "2/3", "1/3", 0.5], ["H", "6n", 0.4819, 0.5181, 0.3059]], "relaxed_in": "r²SCAN", "before_relaxation": {"source": "a calculated one from the Alexandria database", "space_group": "P-6m2", "cell": {"a": 4.595, "c": 5.681}, "sites": [["Rb", "1a", 0, 0, 0], ["Mn", "1d", "1/3", "2/3", 0.5], ["Zn", "1f", "2/3", "1/3", 0.5], ["H", "6n", 0.4807, 0.5193, 0.3016]]}}, "notes_on_the_results": {"notes": ["Through its 6 H, Mn shares edges with 3 Zn. Through its 6 H, Zn shares edges with 3 Mn. That count leaves out Rb.", "The formation energy is relative to bcc Rb, antiferromagnetic δ-Mn (lower in r²SCAN than its usual form), hcp Zn and H₂ molecules.", "Without a U, the gap in r²SCAN of a compound with moments on an open d shell can be several times too narrow."]}, "run_times": {"relaxation_and_ground_state": ["The learned potential PET-OMat, first guess at the structure, which DFT may not use (9 atoms): 14 s on 4 vCPUs (AMD EPYC).", "r²SCAN single point, 14 runs: from 4 s (9 atoms, 180 k-points, light settings) to 30 s (18 atoms, 256 k-points, spin-polarised) on 4 vCPUs (Intel Xeon), summing to 3.1 min.", "r²SCAN single point, 4 runs (spin-polarised, light settings): from 7 s (36 atoms, 72 k-points) to 19 s (36 atoms, 60 k-points) on 16 vCPUs, summing to 56 s.", "r²SCAN relaxation (9 atoms, 245 k-points, spin-polarised, 6 steps): 22 s on 4 vCPUs (Intel Xeon).", "r²SCAN single point with band energies, 2 runs (18 atoms, 256 k-points, spin-polarised): 14 s (bands at 12 k-points) and 33 s (bands at 72 k-points) on 16 vCPUs (Intel Xeon).", "Together these used 42 vCPU-minutes."]}}